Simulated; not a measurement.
{"formula": "Cu6Ag", "space_group": "I4/mmm", "property": "relaxed structure and formation energy", "method": {"name": "r²SCAN", "program": "dft", "known_error": "On alloys and other crystals with few anions or none in our tests, it missed measured formation enthalpies by 0.05 eV per atom and volumes by 1.5% on average. Its competing phases and elements may have used any of our builds. Put on one zero, their energies agreed within 0.13 meV per atom in nine of ten, but about one magnetic run in fifty ended in another state."}, "notes": ["A learned potential took the relaxation's first steps, and DFT finished it. No distortion of lower symmetry was looked for, except any that an order of spins or orbitals brings, so the crystal may be unstable against one.", "The hull is built from a list of measured and predicted phases of these elements, in the same method. Most of those were relaxed by a learned potential and then loosely by DFT, which in a few left the potential's cell as it was.", "In our tests the cohesive energies of 22 transition metals missed by 0.4 eV per atom on average, and a compound carries its elements' errors in proportion.", "The states at the Fermi level are averaged over about 0.1 eV.", "A label such as Cu1 counts that element's sites, in the structure's order.", "The formation energy is relative to fcc Cu and fcc Ag."], "values": {"formation_energy_eV_per_atom": 0.054, "energy_above_hull_meV_per_atom": 54, "cohesive_energy_eV_per_atom": 3.69, "band_gap_eV": 0.0, "states_at_fermi_level_per_eV_per_atom": 0.28, "unenhanced_sommerfeld_coefficient_mJ_per_K2_per_mol_of_atoms": 0.66, "density_g_per_cm3": 9.42, "volume_Å3_per_atom": 12.31, "magnetic_order": "none", "dimensions_of_bonding": 3, "is_polar": false, "nearest_neighbours_Å": {"Cu–Cu": 2.5, "Ag–Ag": 2.65}, "neighbours": {"Cu1": "12 Cu (8 at 2.50 and 4 at 2.65 Å) [cuboctahedron]", "Cu2": "12 Cu (8 at 2.50 and 4 at 2.65 Å) [cuboctahedron]", "Cu3": "8 Cu (4 at 2.50 and 4 at 2.65 Å) and 4 Ag at 2.74 Å [cuboctahedron]", "Ag": "4 Ag at 2.65 Å and 8 Cu at 2.74 Å [cuboctahedron]"}, "lowest_mixture_of_other_formulas": [{"formula": "Cu", "share_of_atoms": 0.857}, {"formula": "Ag", "share_of_atoms": 0.143}], "energy_above_that_mixture_meV_per_atom": 54}, "structure": {"cell": {"a": 2.651, "c": 24.522}, "sites": [["Cu", "4e", 0, 0, 0.1488], ["Cu", "4e", 0, 0, 0.2837], ["Cu", "4e", 0, 0, 0.4186], ["Ag", "2a", 0, 0, 0]], "relaxed_in": "r²SCAN", "before_relaxation": {"source": "a calculated one from the Open Quantum Materials Database", "space_group": "I4/mmm", "cell": {"a": 2.651, "c": 25.182}, "sites": [["Cu", "4e", 0, 0, 0.148], ["Cu", "4e", 0, 0, 0.2839], ["Cu", "4e", 0, 0, 0.4199], ["Ag", "2a", 0, 0, 0]]}}, "notes_on_the_results": {"notes": ["Another structure of this formula, one from OQMD in space group Immm, lies 4 meV per atom above the crystal, which counts as a tie, and has nearly the same volume.", "No lower state came from starting with parallel spins."]}, "run_times": {"relaxation_and_ground_state": ["The learned potential PET-MAD, first guess at the structure, which DFT may not use (7 atoms): 11 s on 4 vCPUs (AMD EPYC).", "r²SCAN single point, 5 runs (7 atoms): from 7 s (121 k-points, spin-polarised) to 17 s (1,024 k-points) on 4 vCPUs (AMD EPYC), summing to 54 s.", "r²SCAN relaxation (7 atoms, 400 k-points, 5 steps): 15 s on 4 vCPUs (AMD EPYC).", "r²SCAN relaxation (7 atoms, 1,024 k-points, 4 steps): 9 s on 16 vCPUs (AMD EPYC).", "r²SCAN single point with band energies (7 atoms, 484 k-points, bands at 245 k-points): 21 s on 4 vCPUs (AMD EPYC).", "Together these used 9.1 vCPU-minutes."]}}